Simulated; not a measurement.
{"formula": "Zr3Pd12In", "space_group": "P4/mmm", "property": "electric field gradients and quadrupole couplings", "method": {"name": "r²SCAN", "program": "our DFT code", "known_error": "In our tests on 74 crystals, 83 quadrupole couplings of various elements lay typically 10% from the measured ones, and within 25% four times in five, though small ones can be far off."}, "notes": ["The gradients are for atoms at rest. Vzz is the tensor's principal value of largest size. A coupling is the size of eQVzz/h, for the isotope's tabulated quadrupole moment Q (Stone, IAEA, INDC(NDS)-0833, 2021). A site's number counts its element's sites in the structure's order.", "Spin–orbit coupling is left out, which can move the gradients at and beside In. In our tests it moved some heavy elements' by next to nothing, and Bi's in Bi₂Se₃ by over half."], "caution": "Some of these results are doubtful; see the notes after them.", "structure": {"cell": {"a": 3.999, "c": 15.989}, "sites": [["Zr", "1a", 0, 0, 0], ["Zr", "2g", 0, 0, 0.2533], ["Pd", "1c", 0.5, 0.5, 0], ["Pd", "1d", 0.5, 0.5, 0.5], ["Pd", "2h", 0.5, 0.5, 0.2484], ["Pd", "4i", 0, 0.5, 0.1242], ["Pd", "4i", 0, 0.5, 0.3725], ["In", "1b", 0, 0, 0.5]], "relaxed_in": "r²SCAN", "starting_structure": "a calculated one from the Alexandria database"}, "values": {"sites": {"Zr1": {"Vzz_1e21_V_per_m2": 0.03}, "Zr2": {"Vzz_1e21_V_per_m2": 0.31, "asymmetry": 0.0, "isotope": "91Zr", "quadrupole_coupling_size_MHz": 1.33, "highest_NQR_line_MHz": 0.398}, "Pd1": {"Vzz_1e21_V_per_m2": -9.19, "asymmetry": 0.0, "isotope": "105Pd", "quadrupole_coupling_size_MHz": 147, "highest_NQR_line_MHz": 44.0}, "Pd2": {"Vzz_1e21_V_per_m2": -7.24, "asymmetry": 0.0, "isotope": "105Pd", "quadrupole_coupling_size_MHz": 116, "highest_NQR_line_MHz": 34.7}, "Pd3": {"Vzz_1e21_V_per_m2": -9.98, "asymmetry": 0.0, "isotope": "105Pd", "quadrupole_coupling_size_MHz": 159, "highest_NQR_line_MHz": 47.8}, "Pd4": {"Vzz_1e21_V_per_m2": -8.85, "asymmetry": 0.05, "isotope": "105Pd", "quadrupole_coupling_size_MHz": 141, "highest_NQR_line_MHz": 42.4}, "Pd5": {"Vzz_1e21_V_per_m2": -9.8, "asymmetry": 0.05, "isotope": "105Pd", "quadrupole_coupling_size_MHz": 156, "highest_NQR_line_MHz": 46.9}, "In": {"Vzz_1e21_V_per_m2": 0.8, "asymmetry": 0.0, "Vzz_axis": "along c", "isotope": "115In", "quadrupole_coupling_size_MHz": 14.9, "highest_NQR_line_MHz": 2.49}}}, "ground_state": {"method": "r²SCAN", "program": "our DFT code", "energy_above_hull_meV_per_atom": 0, "magnetic_order": "none"}, "notes_on_the_results": {"notes": ["At In, a coarser mesh of k-points changes the gradient by 7%.", "By Löwdin's projections, In's p orbital along the axis of Vzz holds 0.70 electrons, and the two across it 0.66 each on average. These counts move charge from anions to cations, so they compare only between sites with like neighbours, and to about 0.03 electron. In our tests an imbalance of under 0.2 electron followed the gradient poorly.", "The gradient at Pd1, Pd2, Pd3, Pd4 and Pd5 is what is left of large parts that cancel. In our repeats of gradients over 0.3 × 10²¹ V/m² that passed our other checks, our DFT code's and VASP's sizes differed by over a quarter at 3 of 36 sites of Pd and 12 of 55 of Pt.", "At Zr1, Zr2, Pd1, Pd2, Pd3, Pd4 and Pd5, a coarser mesh of k-points may change the gradient by up to a quarter, or by 0.04 × 10²¹ V/m² where it is small.", "At Zr1 the asymmetry comes out as 0.00, and 91Zr's coupling and highest NQR line as 0.114 and 0.034 MHz. Only Vzz is given as a value, and it shows only that the gradient is near zero, since in a metal so small a one may be mostly the k-mesh's noise."]}, "run_times": {"this_property": ["Our DFT code, r²SCAN single point with electric field gradients (16 atoms, 726 k-points): 13 s on 16 vCPUs (AMD EPYC).", "Our DFT code, r²SCAN single point with electric field gradients (16 atoms, 324 k-points): 46 s on 4 vCPUs (Intel Xeon).", "Our DFT code, r²SCAN single point (16 atoms, 864 k-points): 33 s on 16 vCPUs (Intel Xeon).", "Together these used 15 vCPU-minutes."]}}